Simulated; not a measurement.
{"formula": "Hf4C2S", "space_group": "R-3m", "property": "electric field gradients and quadrupole couplings", "method": {"name": "r²SCAN", "program": "dft", "known_error": "In our tests on 74 crystals, none a known magnet or with a U, 83 quadrupole couplings lay typically 10% from the measured ones, but small ones can be far off, and in four salts with nearly degenerate d orbitals Fe's Mössbauer splittings were mostly 1.6 to 3 times too large."}, "notes": ["The gradients are for atoms at rest. Vzz is the tensor's principal value of largest size. A coupling is the size of eQVzz/h, for the isotope's tabulated quadrupole moment Q (Stone, IAEA, INDC(NDS)-0833, 2021). A site's number counts its element's sites in the structure's order.", "Spin–orbit coupling is left out, which can move the gradients at and beside Hf. In our tests it moved some heavy elements' by next to nothing, and Bi's in Bi₂Se₃ by over half.", "The gradients are those of the magnetic state, whose order, uneven filling of the orbitals or slight distortion can give a site a gradient or an asymmetry that the structure's symmetry forbids. Where it makes a site's atoms differ, the largest is given. An NQR line leaves out the hyperfine field of that order, which would split it."], "caution": "Some of these results are doubtful; see the notes after them.", "structure": {"cell": {"a": 3.345, "c": 33.751}, "sites": [["Hf", "6c", 0, 0, 0.1271], ["Hf", "6c", 0, 0, 0.2789], ["C", "6c", 0, 0, 0.4218], ["S", "3a", 0, 0, 0]], "relaxed_in": "r²SCAN", "starting_structure": "a calculated one from the Alexandria database"}, "values": {"sites": {"Hf1": {"Vzz_1e21_V_per_m2": -1.7, "asymmetry": 0.0, "isotope": "177Hf", "quadrupole_coupling_size_MHz": 138, "highest_NQR_line_MHz": 29.6}, "Hf2": {"Vzz_1e21_V_per_m2": 8.01, "asymmetry": 0.0, "isotope": "177Hf", "quadrupole_coupling_size_MHz": 653, "highest_NQR_line_MHz": 140}, "C": {"Vzz_1e21_V_per_m2": 0.17, "asymmetry": 0.0}, "S": {"Vzz_1e21_V_per_m2": 3.17, "asymmetry": 0.0, "Vzz_axis": "along c", "isotope": "33S", "quadrupole_coupling_size_MHz": 5.32, "highest_NQR_line_MHz": 2.66}}}, "ground_state": {"method": "r²SCAN", "program": "dft", "energy_above_hull_meV_per_atom": 39, "magnetic_order": "ferromagnetic", "kind_of_order_is_decided_in_this_method": false}, "notes_on_the_results": {"notes": ["By Löwdin's projections, S's p orbital along the axis of Vzz holds 1.53 electrons, and the two across it 1.59 each on average. These counts move charge from anions to cations, so they compare only between sites with like neighbours, and to about 0.03 electron. In our tests an imbalance of under 0.2 electron followed the gradient poorly.", "At Hf1, Hf2 and C, a coarser mesh of k-points may change the gradient by up to a quarter, or by 0.04 × 10²¹ V/m² where it is small.", "The remaining notes are on the crystal's structure and ground state.", "The magnetic order is undecided, since a rougher run with opposed spins, which are slight within the atomic spheres, ended near or below parallel spins and wasn't followed up. DFT often gives a metal weak moments that the real one lacks, so this one's may not be real."]}, "run_times": {"this_property": ["r²SCAN single point with electric field gradients, 2 runs (7 atoms, spin-polarised): 45 s (2,000 k-points) and 67 s (3,456 k-points) on 16 vCPUs (AMD EPYC).", "r²SCAN single point (7 atoms, 1,024 k-points, spin-polarised): 31 s on 16 vCPUs (AMD EPYC).", "Together these used 38 vCPU-minutes."]}}